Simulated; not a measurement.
{"material": "Pm-3m LuMg(100) on I4/mcm W₅Si₃(110)", "family": "joints between two conductors", "design": {"substrate": "W5Si3", "film": "LuMg", "fit": 1}, "method": "One abrupt interface between two stoichiometric slabs in vacuum, at 0 K, with the film strained to the substrate. Indices are on the axes of each space group's standard setting. Each crystal was relaxed beforehand in r²SCAN+rVV10 in VASP. The learned potential PET-MAD ranked its faces and endings, and with D3 chose the arrangement, and but for magnetic metals and some other magnets set the film's thinning and inner displacements and each slab's far face, which DFT holds as they are. r²SCAN+rVV10 in our DFT code (PAW, 480 eV, dipole correction) relaxed up to 6 Å on each side of the interface, and the same atoms of each slab alone, for up to three pairs of endings. The values are those of the pair with the highest work of separation less the cost of its two cuts, which is the potential's less what the bare slabs gain in DFT.", "check_against_measurements": {"summary": "The works were compared with published values for 30 pairs. The 6 pairs of solid elements, whose values rest on estimated surface energies, were 0.27 J/m² off (root mean square), but the 24 of a metal on a carbide, nitride or boride, mostly measured as liquid drops and then raised by 28% (the median by which the solid metals' calculated surface energies exceed their liquids' measured surface tensions), were 1.3 J/m² too high on average, and their differences hardly beat predicting none (1.15 against 1.26 J/m²). The work functions of 41 faces, nearly all of elements, were 0.31 eV off, and 0.11 eV too low on average. Works between other compounds, and the distance, are unchecked. About a fifth of the library was added after this comparison: most of its magnets, ordered alloys and semimetals, every crystal of over 24 atoms, and those with Pr, Nd or a noble gas.", "properties": {"work of separation": {"bar": "missed, with an error in a change of 1.18 J/m², against a bar of 0.45 and 1.44 for predicting no change", "least_change_taken_as_resolved": "1.45 J/m²"}, "contact potential": {"bar": "missed, with an error in a change of 0.41 eV, against a bar of 0.30 and 0.82 for predicting no change", "least_change_taken_as_resolved": "0.45 eV"}}}, "known_limit": "Where our DFT code holds a lanthanide's 4f shell in the core, it uses pslibrary's PAW files with an added f projector. That projector was set by agreement with VASP, so a repeat in VASP isn't wholly independent.", "warnings": ["The 4f electrons of Lu are held in the core, as for a trivalent atom, by pslibrary's PAW files with an added f projector that was set by agreement with VASP.", "Nothing tests how far the two crystals would react in time, or whether this interface could be grown. Other faces, endings or oxygen contents can give very different values."], "caution": "Some of these results are doubtful; see the notes after them.", "substrate": {"formula": "W5Si3", "space_group": "I4/mcm", "lattice_lengths_A": [9.595, 9.595, 4.925], "face": "(110)", "cells_in_the_ending": 1, "outer_planes_before_relaxing": "W₂Si, W₂ at 1.0 Å, W₂Si₂ at 2.4 Å", "on_the_relaxed_bare_face": "each element's outermost atom lies at a depth of 0.0 Å for Si and 0.3 Å for W", "bare_work_function_eV": 4.7}, "film": {"formula": "LuMg", "space_group": "Pm-3m", "lattice_lengths_A": [3.71, 3.71, 3.71], "face": "(100)", "cells_in_the_ending": 1, "outer_planes_before_relaxing": "Lu, Mg at 1.9 Å", "on_the_relaxed_bare_face": "each element's outermost atom lies at a depth of 0.0 Å for Lu and 1.8 Å for Mg", "note": "The lattice lengths are the unstrained crystal's, and the bare levels the strained film's.", "bare_work_function_eV": 3.22}, "fit": "10 cells of LuMg(100) on 4 of W₅Si₃(110), with [010] along [1-1-1], in 133.7 Å² and 208 atoms; the film is strained by +0.4% and −3.3% in the plane and +1.7% along its normal", "values": {"work_of_separation_J_per_m2": 3.36, "shortest_distance_across_A": 2.62, "contact_potential_eV": -1.48}, "standard_errors": {"work_of_separation_J_per_m2": 0.02, "contact_potential_eV": 0.14, "shortest_distance_across_A": 0.01}, "definitions": {"work_of_separation_J_per_m2": "The energy to part the interface into two relaxed slabs, with the film still strained.", "shortest_distance_across_A": "The shortest distance between an atom of the substrate and one of the film.", "contact_potential_eV": "The film's work function less the substrate's, on the bare faces that join.", "standard_errors": "Rough allowances for tied endings, a field in a slab, charge in r²SCAN's bands or a semimetal's gap on the k-mesh. They aren't statistical, and leave out the method's own error."}, "search": ["the learned potential PET-MAD, with D3's dispersion, relaxed 48 placings of 6 pairs of endings, and has a work of separation of 3.48 J/m² for this one", "W₅Si₃ ends, before relaxing and in one cell of its face, in W₂Si, W₂ at 1.0 Å, W₂Si₂ at 2.4 Å", "LuMg ends, before relaxing and in one cell of its face, in Lu, Mg at 1.9 Å"], "other_endings": ["in the same DFT with W₅Si₃ ending in Si, W₂Si at 1.0 Å, W₂ at 2.0 Å (the cut goes through a plane of Si₂, and leaves it partly filled, with Si), which ranks 0.02 J/m² behind: contact potential −1.76 eV and work of separation 3.40 J/m², with a bare work function of 4.97 eV for W₅Si₃ and Lu–Si nearest across (its joined cell's furthest atom, of Lu, moved 1.55 Å; less sure, for a rearranged joined cell)", "in the same DFT with W₅Si₃ ending in Si₂, W₂Si at 1.0 Å, W₂ at 2.0 Å, which ranks 0.43 J/m² behind: contact potential −1.61 eV and work of separation 2.94 J/m², with a bare work function of 4.83 eV for W₅Si₃ and Lu–Si nearest across (its joined cell's furthest atom, of Lu, moved 1.07 Å)", "another pair of endings ties with the first, in this ranking or in the potential's alone, so its values could have come first"], "bonding": "shortest distance across 2.62 Å (Lu–Si, the film's atom first); contacts within 1.17 times their covalent radii and 0.7 Å of both atoms' shortest: Lu–Si 6.0 per nm² at 2.62–3.15 Å, Lu–W 20.9 per nm² at 2.81–3.48 Å", "structure": {"cell_A": [[-2.463, 6.785, 0.0], [-17.239, -6.785, 0.0], [0.0, 0.0, 40.96]], "symbols": "Si Si W W Si W W W W Si Si W W Si W W Si Si W W Si W W W W Si Si W W Si W W Si Si W W Si W W W W Si Si W W Si W W Si Si W W Si W W W W Si Si W W Si W W Si Si W W Si W W W W Si Si W W Si W W Si Si W W Si W W W W Si Si W W Si W W Si Si W W Si W W W W Si Si W W Si W W Si Si W W Si W W W W Si Si W W Si W W Mg Lu Mg Lu Mg Lu Mg Lu Mg Lu Mg Lu Mg Lu Mg Lu Mg Lu Mg Lu Mg Lu Mg Lu Mg Lu Mg Lu Mg Lu Mg Lu Mg Lu Mg Lu Mg Lu Mg Lu Mg Lu Mg Lu Mg Lu Mg Lu Mg Lu Mg Lu Mg Lu Mg Lu Mg Lu Mg Lu Mg Lu Mg Lu Mg Lu Mg Lu Mg Lu Mg Lu Mg Lu Mg Lu Mg Lu Mg Lu", "substrate_atoms": 128, "positions_from_the_learned_potential_A": [[-13.55, 0.01, 6.53], [-11.09, 0.0, 6.53], [-7.39, -2.02, 7.64], [-9.85, 2.03, 7.64], [-9.85, -3.39, 7.63], [-12.31, 1.05, 8.59], [-9.85, -1.05, 8.59], [-8.62, 3.39, 10.02], [-8.62, -3.39, 10.02], [-7.38, -1.1, 9.97], [-9.85, 1.1, 9.97], [-9.85, -1.0, 11.34], [-12.31, 1.0, 11.34], [-9.85, -3.39, 12.26], [-9.85, 2.03, 12.37], [-7.39, -2.03, 12.37], [-11.08, 0.0, 13.37], [-13.54, -0.0, 13.37], [-9.84, -2.04, 14.37], [-12.3, 2.03, 14.36], [-9.85, 3.37, 14.48], [-9.85, 0.99, 15.42], [-7.39, -1.02, 15.38], [-11.07, 3.36, 16.78], [-8.63, 3.38, 16.76], [-9.92, -1.1, 16.76], [-12.32, 1.04, 16.72], [-7.37, -1.0, 17.98], [-9.77, 0.95, 18.25], [-9.8, 3.47, 19.23], [-12.26, 1.89, 18.98], [-9.76, -2.11, 19.0], [-8.62, 0.01, 6.53], [-6.16, 0.0, 6.53], [-4.93, 4.76, 7.64], [-4.92, 2.03, 7.64], [-7.39, 3.39, 7.63], [-7.39, 1.05, 8.59], [-4.92, -1.05, 8.59], [-3.69, 3.39, 10.02], [-6.16, 3.39, 10.02], [-4.92, 5.69, 9.97], [-4.92, 1.1, 9.97], [-4.92, -1.0, 11.34], [-7.39, 1.0, 11.34], [-7.39, 3.39, 12.26], [-4.93, 2.03, 12.37], [-4.93, 4.76, 12.37], [-6.16, 0.0, 13.37], [-8.62, -0.0, 13.37], [-7.39, 4.75, 14.36], [-7.39, 2.03, 14.35], [-4.9, 3.4, 14.47], [-4.92, 1.01, 15.39], [-4.91, 5.79, 15.42], [-6.15, 3.41, 16.71], [-3.7, 3.39, 16.77], [-4.9, -1.13, 16.73], [-7.39, 1.13, 16.71], [-4.92, 5.81, 18.18], [-4.94, 0.98, 18.07], [-4.97, 3.33, 19.09], [-7.36, 2.05, 19.01], [-7.37, 4.81, 19.06], [-3.7, 0.01, 6.53], [-1.24, 0.0, 6.53], [-17.24, -2.02, 7.64], [-17.24, -4.76, 7.64], [-2.47, 3.39, 7.63], [-2.46, 1.05, 8.59], [-2.46, 5.73, 8.59], [-16.01, -3.39, 10.02], [-18.47, -3.39, 10.02], [-17.24, -1.1, 9.97], [-17.24, -5.69, 9.97], [-2.46, 5.78, 11.34], [-2.46, 1.0, 11.34], [-2.46, 3.39, 12.26], [-17.24, -4.76, 12.37], [-17.24, -2.03, 12.37], [-1.23, 0.0, 13.37], [-3.69, 0.0, 13.37], [-2.47, 4.76, 14.38], [-2.46, 2.02, 14.36], [-17.23, -3.39, 14.45], [-17.23, -5.77, 15.42], [-17.25, -0.99, 15.41], [-1.23, 3.38, 16.69], [-16.01, -3.38, 16.7], [-2.47, 5.7, 16.78], [-2.47, 1.11, 16.76], [-17.27, -0.91, 18.09], [-17.14, -5.81, 18.26], [-17.32, -3.3, 18.93], [-2.31, 1.95, 19.09], [-2.54, 4.6, 19.06], [-18.47, 0.01, 6.53], [-16.01, 0.0, 6.53], [-12.32, -2.02, 7.64], [-12.31, -4.76, 7.64], [-14.78, -3.39, 7.63], [-14.78, -5.73, 8.59], [-14.78, -1.05, 8.59], [-11.08, -3.39, 10.02], [-13.54, -3.39, 10.02], [-12.31, -1.1, 9.97], [-14.78, 1.1, 9.97], [-14.77, -1.0, 11.34], [-14.78, -5.79, 11.34], [-14.78, -3.39, 12.26], [-12.31, -4.76, 12.37], [-12.31, -2.03, 12.37], [-16.01, 0.0, 13.37], [-18.47, 0.0, 13.37], [-14.78, -2.03, 14.36], [-14.77, -4.75, 14.37], [-12.34, -3.39, 14.48], [-14.78, 1.01, 15.38], [-12.31, -1.03, 15.4], [-13.54, -3.37, 16.79], [-11.1, -3.39, 16.74], [-14.73, -1.12, 16.72], [-14.8, -5.62, 16.78], [-12.43, -0.99, 18.3], [-14.83, 0.99, 18.02], [-12.12, -3.49, 19.17], [-14.75, -4.63, 19.17], [-14.95, -1.97, 19.06], [-12.68, -0.13, 34.43], [-13.78, -2.51, 32.49], [-12.68, -0.13, 30.61], [-13.79, -2.51, 28.77], [-12.68, -0.13, 26.89], [-13.85, -2.53, 25.05], [-12.78, 0.01, 23.35], [-13.52, -2.57, 21.43], [-9.23, 1.22, 34.43], [-10.34, -1.15, 32.49], [-9.23, 1.22, 30.61], [-10.34, -1.15, 28.77], [-9.23, 1.22, 26.89], [-10.41, -1.17, 25.07], [-9.22, 1.11, 23.28], [-10.88, -0.32, 20.94], [-5.78, 2.58, 34.43], [-6.89, 0.21, 32.49], [-5.78, 2.58, 30.61], [-6.89, 0.21, 28.77], [-5.78, 2.58, 26.89], [-6.87, 0.27, 25.17], [-5.71, 2.54, 23.3], [-7.46, -0.53, 20.75], [-2.33, 3.94, 34.43], [-3.44, 1.56, 32.49], [-2.33, 3.94, 30.61], [-3.44, 1.56, 28.77], [-2.34, 3.94, 26.89], [-3.39, 1.57, 25.01], [-2.46, 3.68, 22.43], [-4.51, 1.09, 20.86], [-16.12, -1.49, 34.43], [-17.23, -3.86, 32.49], [-16.12, -1.49, 30.61], [-17.23, -3.86, 28.77], [-16.13, -1.49, 26.89], [-17.22, -3.85, 24.86], [-15.96, -1.32, 23.08], [-16.77, -3.9, 21.41], [-11.44, -3.53, 34.43], [-15.02, 0.89, 32.49], [-11.44, -3.53, 30.61], [-15.02, 0.89, 28.77], [-11.45, -3.52, 26.89], [-15.05, 0.85, 25.2], [-11.5, -3.65, 23.43], [-14.59, 0.75, 20.82], [-8.0, -2.17, 34.43], [-11.57, 2.24, 32.49], [-8.0, -2.17, 30.61], [-11.57, 2.24, 28.77], [-8.0, -2.17, 26.89], [-11.52, 2.28, 25.1], [-7.92, -1.98, 23.47], [-11.61, 2.95, 21.51], [-4.55, -0.81, 34.43], [-8.12, 3.6, 32.49], [-4.55, -0.81, 30.61], [-8.12, 3.6, 28.77], [-4.55, -0.81, 26.89], [-8.1, 3.58, 25.11], [-4.73, -0.85, 23.24], [-8.04, 3.36, 21.55], [-1.1, 0.55, 34.43], [-4.67, 4.96, 32.49], [-1.1, 0.55, 30.61], [-4.67, 4.96, 28.77], [-1.1, 0.55, 26.89], [-4.62, 4.98, 24.89], [-1.27, 0.72, 22.85], [-4.83, 5.25, 21.08], [-14.89, -4.88, 34.43], [-18.46, -0.47, 32.49], [-14.89, -4.88, 30.61], [-18.47, -0.47, 28.77], [-14.89, -4.88, 26.89], [-18.55, -0.52, 24.78], [-14.54, -5.07, 23.05], [-18.19, -0.41, 20.87]], "relaxed_positions_A": [[-13.55, 0.01, 6.53], [-11.09, 0.0, 6.53], [-7.39, -2.02, 7.64], [-9.85, 2.03, 7.64], [-9.85, -3.39, 7.63], [-12.31, 1.05, 8.59], [-9.85, -1.05, 8.59], [-8.62, 3.39, 10.02], [-8.62, -3.39, 10.02], [-7.38, -1.1, 9.97], [-9.85, 1.1, 9.97], [-9.85, -1.0, 11.34], [-12.31, 1.0, 11.34], [-9.85, -3.39, 12.26], [-9.85, 2.03, 12.37], [-7.39, -2.03, 12.37], [-11.08, 0.0, 13.37], [-13.54, 0.0, 13.37], [-9.86, -2.04, 14.39], [-12.31, 2.03, 14.37], [-9.85, 3.38, 14.48], [-9.84, 1.0, 15.44], [-7.37, -1.01, 15.4], [-11.07, 3.37, 16.77], [-8.63, 3.38, 16.77], [-9.93, -1.1, 16.76], [-12.29, 1.08, 16.72], [-7.33, -1.0, 17.98], [-9.73, 0.9, 18.27], [-9.86, 3.46, 19.25], [-12.28, 1.87, 18.98], [-9.78, -2.04, 19.0], [-8.62, 0.01, 6.53], [-6.16, 0.0, 6.53], [-4.93, 4.76, 7.64], [-4.92, 2.03, 7.64], [-7.39, 3.39, 7.63], [-7.39, 1.05, 8.59], [-4.92, -1.05, 8.59], [-3.69, 3.39, 10.02], [-6.16, 3.39, 10.02], [-4.92, 5.69, 9.97], [-4.92, 1.1, 9.97], [-4.92, -1.0, 11.34], [-7.39, 1.0, 11.34], [-7.39, 3.39, 12.26], [-4.93, 2.03, 12.37], [-4.93, 4.76, 12.37], [-6.16, 0.0, 13.37], [-8.62, 0.0, 13.37], [-7.39, 4.75, 14.36], [-7.38, 2.03, 14.37], [-4.91, 3.4, 14.47], [-4.93, 1.01, 15.42], [-4.91, 5.78, 15.43], [-6.14, 3.4, 16.73], [-3.71, 3.39, 16.76], [-4.89, -1.13, 16.73], [-7.41, 1.14, 16.74], [-4.92, 5.86, 18.15], [-4.99, 0.94, 18.13], [-4.92, 3.36, 19.08], [-7.34, 2.1, 19.04], [-7.37, 4.75, 19.04], [-3.7, 0.01, 6.53], [-1.24, 0.0, 6.53], [-17.24, -2.02, 7.64], [-17.24, -4.76, 7.64], [-2.47, 3.39, 7.63], [-2.46, 1.05, 8.59], [-2.46, 5.73, 8.59], [-16.01, -3.39, 10.02], [-18.47, -3.39, 10.02], [-17.24, -1.1, 9.97], [-17.24, -5.69, 9.97], [-2.46, 5.78, 11.34], [-2.46, 1.0, 11.34], [-2.46, 3.39, 12.26], [-17.24, -4.76, 12.37], [-17.24, -2.03, 12.37], [-1.23, 0.0, 13.37], [-3.69, 0.0, 13.37], [-2.47, 4.76, 14.39], [-2.45, 2.03, 14.36], [-17.24, -3.39, 14.46], [-17.25, -5.78, 15.46], [-17.24, -0.99, 15.44], [-1.23, 3.38, 16.72], [-16.02, -3.38, 16.72], [-2.47, 5.68, 16.77], [-2.5, 1.13, 16.73], [-17.23, -0.92, 18.11], [-17.2, -5.89, 18.29], [-17.3, -3.34, 18.95], [-2.34, 1.92, 19.06], [-2.5, 4.61, 19.04], [-18.47, 0.01, 6.53], [-16.01, 0.0, 6.53], [-12.32, -2.02, 7.64], [-12.31, -4.76, 7.64], [-14.78, -3.39, 7.63], [-14.78, -5.73, 8.59], [-14.78, -1.05, 8.59], [-11.08, -3.39, 10.02], [-13.54, -3.39, 10.02], [-12.31, -1.1, 9.97], [-14.78, 1.1, 9.97], [-14.77, -1.0, 11.34], [-14.78, -5.79, 11.34], [-14.78, -3.39, 12.26], [-12.31, -4.76, 12.37], [-12.31, -2.03, 12.37], [-16.01, 0.0, 13.37], [-18.47, 0.0, 13.37], [-14.8, -2.03, 14.37], [-14.77, -4.76, 14.39], [-12.33, -3.39, 14.48], [-14.79, 1.02, 15.41], [-12.31, -1.02, 15.43], [-13.53, -3.37, 16.79], [-11.1, -3.4, 16.77], [-14.72, -1.12, 16.73], [-14.84, -5.62, 16.79], [-12.41, -0.89, 18.32], [-14.89, 0.97, 18.03], [-12.13, -3.46, 19.19], [-14.75, -4.58, 19.15], [-14.93, -1.99, 19.06], [-12.66, -0.13, 34.59], [-13.77, -2.5, 32.65], [-12.66, -0.13, 30.77], [-13.77, -2.5, 28.93], [-12.66, -0.12, 27.05], [-13.83, -2.51, 25.19], [-12.76, 0.0, 23.44], [-13.54, -2.6, 21.5], [-9.21, 1.23, 34.59], [-10.32, -1.14, 32.65], [-9.21, 1.23, 30.77], [-10.32, -1.14, 28.93], [-9.21, 1.23, 27.05], [-10.38, -1.2, 25.19], [-9.2, 1.09, 23.38], [-10.93, -0.16, 20.92], [-5.76, 2.59, 34.59], [-6.87, 0.21, 32.65], [-5.76, 2.59, 30.77], [-6.87, 0.21, 28.93], [-5.77, 2.59, 27.05], [-6.84, 0.3, 25.27], [-5.72, 2.63, 23.42], [-7.44, -0.56, 20.75], [-2.32, 3.94, 34.59], [-3.42, 1.57, 32.65], [-2.31, 3.95, 30.77], [-3.43, 1.57, 28.93], [-2.32, 3.95, 27.05], [-3.37, 1.58, 25.15], [-2.46, 3.8, 22.73], [-4.44, 1.26, 20.98], [-16.11, -1.48, 34.59], [-17.21, -3.86, 32.65], [-16.11, -1.48, 30.77], [-17.22, -3.86, 28.93], [-16.11, -1.48, 27.05], [-17.19, -3.83, 24.98], [-15.97, -1.31, 23.17], [-16.85, -3.92, 21.47], [-11.43, -3.52, 34.59], [-15.0, 0.89, 32.65], [-11.43, -3.52, 30.77], [-15.0, 0.89, 28.93], [-11.43, -3.52, 27.05], [-15.04, 0.85, 25.35], [-11.52, -3.7, 23.55], [-14.53, 0.76, 20.83], [-7.98, -2.16, 34.59], [-11.55, 2.25, 32.65], [-7.98, -2.16, 30.77], [-11.55, 2.25, 28.93], [-7.98, -2.16, 27.05], [-11.48, 2.27, 25.21], [-7.89, -1.95, 23.53], [-11.75, 3.14, 21.52], [-4.53, -0.8, 34.59], [-8.1, 3.61, 32.65], [-4.53, -0.8, 30.77], [-8.11, 3.61, 28.93], [-4.53, -0.8, 27.05], [-8.1, 3.6, 25.25], [-4.66, -0.85, 23.3], [-8.07, 3.38, 21.63], [-1.08, 0.55, 34.59], [-4.65, 4.96, 32.65], [-1.08, 0.55, 30.77], [-4.66, 4.96, 28.93], [-1.09, 0.55, 27.05], [-4.62, 5.0, 25.07], [-1.23, 0.69, 23.03], [-4.75, 5.4, 21.01], [-14.88, -4.88, 34.59], [-18.45, -0.46, 32.65], [-14.87, -4.87, 30.77], [-18.45, -0.46, 28.93], [-14.88, -4.87, 27.05], [-18.54, -0.5, 24.93], [-14.57, -5.05, 23.18], [-18.17, -0.39, 20.91]], "largest_force_eV_per_A": 0.061}, "notes_on_the_results": {"warnings": ["The joined cell has rearranged, moving an atom of Lu in LuMg by 1.2 Å, and another search could end elsewhere."]}, "run_times": ["structure search with the learned potential PET-MAD and D3 (208 atoms): 573 s on 16 vCPUs (AMD EPYC).", "r²SCAN+rVV10 relaxation of a slab in our DFT code, 5 runs (80 to 208 atoms): 408 to 9,371 s each on 16 vCPUs (Intel Xeon).", "r²SCAN+rVV10 single point of a slab in our DFT code, 3 runs (208 atoms): 936 to 1,710 s each on 60 vCPUs (AMD EPYC, Intel Xeon).", "r²SCAN+rVV10 relaxation of a slab in our DFT code, 3 runs (128 atoms): 217 to 573 s each on 16 vCPUs (AMD EPYC, Intel Xeon).", "r²SCAN+rVV10 single point of a slab in our DFT code, 3 runs (128 atoms): 166 to 268 s each on 16 vCPUs (AMD EPYC, Intel Xeon).", "r²SCAN+rVV10 single point of a slab in our DFT code (80 atoms): 682 s on 16 vCPUs (Intel Xeon)."]}